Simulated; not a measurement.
{"formula": "Na3MnSiO4(CO3)", "space_group": "P2_1/m", "property": "relaxed structure and formation energy", "method": {"name": "r²SCAN+U (U = 1.7 eV on Mn)", "program": "dft", "known_error": "On oxides and halides with a U in our tests, it missed measured formation enthalpies by 0.03 eV per atom and volumes by 1% on average. Its competing phases and elements may have used any of our builds. Put on one zero, their energies agreed within 0.13 meV per atom in nine of ten, but about one magnetic run in fifty ended in another state."}, "notes": ["A learned potential took the relaxation's first steps, and DFT finished it. No distortion of lower symmetry was looked for, except any that an order of spins or orbitals brings, so the crystal may be unstable against one.", "The hull is built from a list of measured and predicted phases of these elements, in the same method. Most of those were relaxed by a learned potential and then loosely by DFT, which in a few left the potential's cell as it was.", "The energies of the metals with a U, and of O₂, F₂ and Cl₂, each have a shift that is fitted to measured formation enthalpies.", "A label such as Na1 counts that element's sites, in the structure's order.", "Our list of phases has no other structure of this formula, so none was compared.", "The relaxed crystal is itself among the listed phases, one from the Materials Project.", "Its gap is called direct or indirect in the zone of the magnetic cell, which is twice as large as the crystal's primitive cell and folds its bands.", "In our tests on oxides, the gap in r²SCAN with a U missed measured ones by 0.5 eV on average, and was about as often too wide as too narrow.", "r²SCAN+U can choose the wrong magnetic order, or give one to a crystal that really has none."], "caution": "Some of these results are doubtful; see the notes after them.", "structure": {"cell": {"a": 5.186, "b": 6.398, "c": 9.046, "beta": 90.67}, "sites": [["Na", "2e", 0.2208, 0.25, 0.0942], ["Na", "4f", 0.2591, 0.5045, 0.7371], ["Mn", "2e", 0.7822, 0.25, 0.6466], ["Si", "2e", 0.312, 0.25, 0.427], ["C", "2e", 0.7186, 0.25, 0.945], ["O", "2e", 0.162, 0.25, 0.5804], ["O", "2e", 0.4917, 0.25, 0.8896], ["O", "2e", 0.6267, 0.25, 0.4572], ["O", "2e", 0.7604, 0.25, 0.0847], ["O", "2e", 0.9177, 0.25, 0.8578], ["O", "4f", 0.249, 0.0485, 0.3201]], "relaxed_in": "r²SCAN+U (U = 1.7 eV on Mn)", "before_relaxation": {"source": "a calculated one from the Materials Project", "space_group": "P2_1/m", "cell": {"a": 5.307, "b": 6.504, "c": 9.134, "beta": 91.07}, "sites": [["Na", "2e", 0.216, 0.25, 0.0921], ["Na", "4f", 0.2613, 0.5066, 0.7337], ["Mn", "2e", 0.7819, 0.25, 0.6474], ["Si", "2e", 0.307, 0.25, 0.4273], ["C", "2e", 0.7151, 0.25, 0.946], ["O", "2e", 0.1573, 0.25, 0.5798], ["O", "2e", 0.4917, 0.25, 0.8887], ["O", "2e", 0.6179, 0.25, 0.4587], ["O", "2e", 0.7559, 0.25, 0.0858], ["O", "2e", 0.9131, 0.25, 0.8604], ["O", "4f", 0.2449, 0.0497, 0.3198]]}}, "values": {"formation_energy_eV_per_atom": -2.265, "energy_above_hull_meV_per_atom": 0, "band_gap_eV": 1.83, "gap_is_direct": false, "least_direct_gap_eV": 1.98, "density_g_per_cm3": 3.05, "volume_Å3_per_atom": 11.55, "magnetic_order": "antiferromagnetic", "kind_of_order_is_decided_in_this_method": true, "net_moment_μB_per_formula_unit": 0.0, "dimensions_of_bonding": 3, "is_polar": false, "nearest_neighbours_Å": {"C–O": 1.27, "Si–O": 1.6, "Mn–O": 1.88, "Na–O": 2.21}, "neighbours": {"Na1": "6 O at 2.34 to 2.80 Å [2 more O at 3.31 Å]", "Na2": "7 O at 2.21 to 2.69 Å [distorted NaO₇ pentagonal bipyramid]", "Mn": "6 O (5 at 1.88 to 2.06 and 1 at 2.68 Å)", "Si": "4 O (1 at 1.60, 2 at 1.64 and 1 at 1.65 Å) [SiO₄ tetrahedron, angles 103 to 115°]", "C": "3 O (1 at 1.27, 1 at 1.28 and 1 at 1.31 Å)", "O1 and O3": "1 Si at 1.60 to 1.65 Å, 1 Mn at 1.88 to 2.06 Å and 2 Na at 2.21 to 2.44 Å", "O2": "1 C at 1.27 Å, 3 Na (1 at 2.34 and 2 at 2.44 Å) and 1 Mn at 2.68 Å", "O4": "1 C at 1.28 Å and 4 Na (2 at 2.25, 1 at 2.39 and 1 at 2.80 Å)", "O5": "1 C at 1.31 Å, 1 Mn at 2.03 Å (C–O–Mn 108°) and 3 Na (1 at 2.64 and 2 at 2.65 Å)", "O6": "1 Si at 1.64 Å, 1 Mn at 1.94 Å (Si–O–Mn 134°) and 3 Na (1 at 2.42, 1 at 2.62 and 1 at 2.69 Å)"}, "shortest_distances_of_other_pairs_Å": {"Mn–C": 2.72, "Na–C": 2.92, "Na–Si": 3.04, "Na–Mn": 3.06, "Mn–Si": 3.13, "Na–Na": 3.14, "Si–Si": 3.97}, "lowest_mixture_of_other_formulas": [{"formula": "Na2CO3", "space_group": "C2/m", "share_of_atoms": 0.462, "formation_energy_eV_per_atom": -1.949, "structure_is_from": "the Materials Project"}, {"formula": "Na2Si2O5", "space_group": "P2_1/c", "share_of_atoms": 0.308, "formation_energy_eV_per_atom": -2.81, "structure_is_from": "the Materials Project"}, {"formula": "Mn7SiO12", "space_group": "I4_1/acd", "share_of_atoms": 0.171, "formation_energy_eV_per_atom": -2.225}, {"formula": "NaMn2O4", "space_group": "Pnma", "share_of_atoms": 0.06, "formation_energy_eV_per_atom": -2.006, "structure_is_from": "the Materials Project"}], "energy_above_that_mixture_meV_per_atom": 0}, "notes_on_the_results": {"notes": ["Through its 6 O, Na1 shares edges with 6 Na, 1 Si and 2 C, and corners with 2 Na (Na–O–Na 176°) and 4 Mn. Through its 7 O, Na2 shares faces with 1 Na and 1 Mn, edges with 4 Na, 1 Mn and 1 Si, and corners with 2 Na, 1 Mn, 2 Si and 3 C. Through its 6 O, Mn shares faces with 2 Na, edges with 2 Na and 1 C, and corners with 6 Na and 4 Si. Through its 4 O, Si shares edges with 3 Na, and corners with 4 Na and 4 Mn. Through its 3 O, C shares edges with 2 Na and 1 Mn, and corners with 6 Na.", "The formation energy is relative to bcc Na, Mn's fitted energy, diamond Si, graphite and O₂'s fitted energy.", "Occupations of the d shells' natural orbitals, out of 1 for each spin, with U = 1.7 eV on Mn: Mn, majority 1.00 × 2, 0.99, 0.98, 0.44 and minority 0.24, 0.13, 0.08 × 2, 0.05.", "The electrons with a U may settle in several states, and this is the lowest that a search found in this cell."]}, "run_times": {"relaxation_and_ground_state": ["The learned potential PET-OMat, first guess at the structure, which DFT may not use (26 atoms): 9 s on 4 vCPUs (AMD EPYC).", "r²SCAN+U single point, 15 runs (spin-polarised): from 9 s (26 atoms, 36 k-points) to 80 s (52 atoms, 64 k-points) on 16 vCPUs (Intel Xeon), summing to 5.5 min.", "r²SCAN+U single point, 4 runs (26 atoms, 24 k-points, spin-polarised, light settings): 21 to 34 s each on 4 vCPUs (Intel Xeon), summing to 1.7 min.", "r²SCAN+U search for the lowest filling of the orbitals (26 atoms, 12 k-points, spin-polarised, light settings): 56 s on 4 vCPUs (Intel Xeon).", "r²SCAN+U search for the lowest filling of the orbitals (52 atoms, 8 k-points, spin-polarised, light settings): 10 s on 16 vCPUs (AMD EPYC).", "r²SCAN+U relaxation (26 atoms, 36 k-points, spin-polarised, 7 steps): 31 s on 16 vCPUs (Intel Xeon).", "r²SCAN+U single point with band energies, 2 runs (52 atoms, 64 k-points, spin-polarised): 72 s (bands at 25 k-points) and 3.4 min (bands at 66 k-points) on 16 vCPUs (Intel Xeon).", "Together these used 3.1 vCPU-hours."]}}